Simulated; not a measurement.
{"formula": "TaIrSn", "space_group": "F-43m", "property": "band gap", "method": {"name": "HSE06, without phonons or spin–orbit coupling, but for the values that name the coupling", "program": "dft", "known_error": "In our tests on nine compounds of Pd, Pt or Ir without moments, none an oxide, fluoride or chloride, HSE06 missed the measured gap by 0.3 eV on average, either way."}, "notes": ["In our tests on eight semiconductors of Ru or Ir, HSE06's gaps were 0.3 eV wider than measured on average, and r²SCAN's were the nearer in six.", "The change that spin–orbit coupling makes to the gap is from HSE06 made self-consistent with it."], "structure": {"cell": {"a": 6.194}, "sites": [["Ta", "4a", 0, 0, 0], ["Ir", "4c", 0.25, 0.25, 0.25], ["Sn", "4b", 0.5, 0.5, 0.5]], "relaxed_in": "r²SCAN", "starting_structure": "a calculated one from the Alexandria database"}, "values": {"band_gap_eV": 1.6, "gap_type": "indirect", "valence_top_at": "L", "conduction_bottom_at": "X", "least_direct_gap_eV": 2.33, "least_direct_gap_at": "X", "band_gap_with_spin_orbit_eV": 1.54, "least_direct_gap_with_spin_orbit_eV": 2.34}, "measured": ["Measured: optical gap 2.4 eV (diffuse reflectance).", "Measured: smallest direct gap 2.4 eV (powder, diffuse reflectance)."], "ground_state": {"method": "r²SCAN", "program": "dft", "energy_above_hull_meV_per_atom": 0, "band_gap_eV": 1.17, "band_gap_with_spin_orbit_eV": 1.11, "magnetic_order": "none"}, "run_times": {"this_property": ["HSE06 single point with band energies (3 atoms, 6×6×6 k-mesh, bands at 1 k-point): 8 s on 16 vCPUs (AMD EPYC).", "HSE06 single point (3 atoms, 4×4×4 k-mesh): 5 s on 16 vCPUs (AMD EPYC).", "HSE06+SOC single point (3 atoms, 4×4×4 k-mesh): 13 s on 16 vCPUs (AMD EPYC).", "Together these used 6.9 vCPU-minutes."]}}